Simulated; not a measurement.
{"formula": "Rb4K3O2I3", "space_group": "Immm", "property": "band gap", "method": {"name": "HSE06, without phonons or spin–orbit coupling, but for the values that name the coupling", "program": "dft", "known_error": "In our tests on 150 semiconductors to which it gave 1 to 4 eV, HSE06 missed the measured gap by 0.3 eV on average, and was up to about 1 eV too narrow in ionic ones."}, "notes": ["The change that spin–orbit coupling makes to the gap is from HSE06 made self-consistent with it."], "structure": {"cell": {"a": 5.275, "b": 5.501, "c": 28.587}, "sites": [["Rb", "4i", 0, 0, 0.1862], ["Rb", "4j", 0.5, 0, 0.408], ["K", "2a", 0, 0, 0], ["K", "4j", 0.5, 0, 0.0923], ["O", "4i", 0, 0, 0.0925], ["I", "2c", 0.5, 0.5, 0], ["I", "4i", 0, 0, 0.3169]], "relaxed_in": "r²SCAN+rVV10", "starting_structure": "a calculated one from the Alexandria database"}, "values": {"band_gap_eV": 2.07, "gap_type": "direct", "valence_top_at": "Γ", "conduction_bottom_at": "Γ", "least_direct_gap_eV": 2.07, "band_gap_with_spin_orbit_eV": 2.07, "least_direct_gap_with_spin_orbit_eV": 2.07}, "ground_state": {"method": "r²SCAN+rVV10", "program": "dft", "energy_above_hull_meV_per_atom": 9, "band_gap_eV": 1.26, "band_gap_with_spin_orbit_eV": 1.26, "magnetic_order": "none"}, "run_times": {"this_property": ["HSE06 single point with band energies (12 atoms, 35 k-points, bands at 3 k-points): 31 s on 16 vCPUs (Intel Xeon).", "HSE06 single point (12 atoms, 15 k-points): 13 s on 16 vCPUs (Intel Xeon).", "HSE06+SOC single point (12 atoms, 15 k-points): 95 s on 16 vCPUs (Intel Xeon).", "Together these used 37 vCPU-minutes."]}}